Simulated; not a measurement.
{"material": "amorphous Sb₅₉S₂₉Te₁₂", "nominal_atomic_percent": {"S": 29.0, "Sb": 59.0, "Te": 12.0}, "how_its_cells_were_made": "A learned potential (a NEP) cooled 6 melts of about 100 atoms (starting temperature 1200 K) at 0.7 to 2.1 K/ps, under 0.3 GPa, and another, PET-MAD, annealed them. VASP, in r²SCAN+rVV10 without spin, then relaxed each glass's atoms and volume at 0 K. The melts were cooled under a load, which was chosen to bring six trial glasses near their measured densities. So fast a quench leaves more disorder than a real glass has, and the composition may really crystallise or unmix.", "cell": "Number 2 of 6. One cell's values scatter about the glass's.", "atoms_in_the_cell": {"S": 29, "Sb": 60, "Te": 12}, "structure": {"method": "A learned potential's quench, last relaxed in r²SCAN+rVV10 by our DFT code.", "cubic_cell_side_angstrom": 14.561, "positions_angstrom": {"S": [[4.0, 3.84, 6.47], [11.17, 10.54, 7.86], [10.51, 11.98, 10.87], [5.74, 13.51, 13.15], [13.94, 6.73, 4.7], [13.53, 10.61, 3.05], [0.76, 2.46, 5.9], [7.16, 11.32, 5.97], [10.52, 7.3, 6.29], [5.01, 10.77, 10.83], [3.53, 10.85, 14.08], [9.79, 9.87, 13.59], [11.35, 7.53, 9.52], [0.47, 13.24, 7.04], [2.59, 13.19, 11.4], [14.06, 5.29, 1.19], [9.31, 2.96, 12.47], [7.12, 6.25, 7.2], [7.69, 5.57, 10.34], [10.92, 6.21, 12.75], [9.03, 2.54, 8.83], [5.49, 0.88, 1.43], [5.78, 7.1, 12.77], [11.7, 1.01, 10.61], [14.0, 13.83, 12.97], [5.26, 9.23, 7.54], [3.9, 12.49, 7.13], [14.0, 2.87, 13.19], [14.2, 11.32, 10.21]], "Sb": [[0.52, 11.57, 1.39], [9.46, 14.17, 7.55], [11.2, 6.7, 0.56], [2.86, 0.05, 7.79], [0.84, 7.34, 1.56], [13.66, 3.89, 10.47], [8.21, 9.02, 9.95], [0.32, 13.66, 10.61], [8.12, 11.89, 10.25], [7.46, 5.06, 12.73], [9.91, 4.72, 9.7], [11.63, 11.38, 14.02], [3.1, 1.6, 5.26], [11.62, 7.25, 4.06], [11.36, 4.12, 3.79], [2.82, 9.93, 2.28], [7.77, 11.59, 13.21], [7.04, 1.02, 14.1], [4.72, 12.03, 2.89], [9.3, 5.18, 6.84], [9.37, 12.22, 5.43], [5.37, 8.49, 10.0], [0.54, 1.56, 1.94], [6.36, 8.86, 14.33], [10.85, 1.19, 3.48], [5.06, 3.31, 12.4], [3.76, 3.54, 2.39], [11.06, 3.84, 0.97], [12.2, 1.02, 13.05], [4.05, 13.46, 0.42], [9.21, 1.15, 10.89], [11.63, 12.75, 8.88], [2.65, 5.98, 3.46], [3.99, 7.46, 5.89], [4.57, 7.32, 1.64], [13.1, 7.36, 7.79], [2.68, 7.01, 13.93], [14.28, 4.49, 3.58], [6.11, 4.85, 1.38], [7.67, 8.78, 6.98], [6.09, 8.31, 4.09], [1.52, 4.4, 7.24], [7.43, 11.45, 1.97], [9.32, 9.59, 3.36], [2.72, 10.74, 11.77], [0.78, 10.94, 7.99], [0.11, 6.35, 11.65], [6.23, 13.25, 7.43], [1.43, 1.54, 13.68], [12.98, 10.28, 6.26], [11.31, 11.53, 2.36], [13.38, 13.06, 5.15], [5.89, 0.13, 4.95], [6.03, 3.41, 7.89], [1.81, 2.99, 9.76], [2.96, 4.12, 14.24], [8.2, 13.88, 3.37], [7.64, 5.97, 3.54], [12.29, 8.01, 11.72], [8.57, 7.64, 1.34]], "Te": [[1.0, 7.58, 9.33], [8.59, 2.71, 1.71], [11.8, 0.75, 6.25], [7.36, 2.48, 5.5], [9.42, 13.85, 14.03], [3.71, 4.96, 10.51], [2.24, 9.53, 5.08], [12.76, 14.51, 1.73], [14.07, 9.71, 14.0], [1.96, 14.12, 3.31], [5.23, 1.04, 9.24], [13.03, 4.5, 7.69]]}}, "density": {"method": "The volume that VASP's r²SCAN+rVV10 gave after the learned potential's quench.", "known_error": "It was about 4% under the measured density in 32 chalcogenide glasses and films.", "g_per_cm3": 5.25}, "thermal_conductivity": {"method": "Calculated by the harmonic theory of Allen and Feldman, in r²SCAN+rVV10 without spin, by our plane-wave PAW DFT code. That relaxed the cell's atoms again at its volume, to 0.003 eV/Å, and found its force constants by perturbation theory, at 300 eV and Γ. They were interpolated to 4×4×4 wavevectors. The long-ranged forces of the Born charges are left out in this cell, where the filled and empty levels at that k-point, which may be a defect's, lie within 0.5 eV, and the levels there are smeared by 0.05 eV. A mode's diffusivity sums its couplings to the others by the heat flux, and we gave that sum's delta function a Gaussian's standard deviation of 0.36 meV, which is four spacings of the lower half of the modes. The modes have Bose–Einstein statistics, and the structure is frozen at every temperature. Anharmonicity, the long free paths of sound waves, any electrons' heat and a film's interfaces are left out.", "known_error": "It usually reads low, and it failed its check on changes. For about 35 chalcogenide glasses and films at room temperature, it gave a median of about 0.75 of the measured value, and 0.6 to 1.15 for eight in ten. Most bulk selenides read about 0.7, as did Ge₂Sb₂Te₅, the best-measured film, while one laboratory's films and two Te-rich glasses mostly read high. It followed the changes among bulk Ge–Ga–Se glasses, but among like tellurides it did worse than assuming none. Other temperatures are unchecked, and many such glasses soften or crystallise below 600 K.", "at_300_k_w_per_m_k": 0.166, "along_x_y_and_z_at_300_k_w_per_m_k": [0.181, 0.16, 0.158], "by_temperature_w_per_m_k": {"100 K": 0.152, "150 K": 0.16, "200 K": 0.164, "250 K": 0.165, "300 K": 0.166, "400 K": 0.167, "500 K": 0.168, "600 K": 0.168}}, "notes_on_the_results": {"remarks": ["1 of the 6 melts showed Bragg peaks at first, and ended amorphous only when cooled again, faster."]}, "run_times": ["r²SCAN+rVV10 relaxation, perturbation theory and Allen–Feldman sums in our DFT code (101 atoms): 717 s on 16 vCPUs (AMD EPYC)."]}